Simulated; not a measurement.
{"formula": "Ta2NbMo", "space_group": "Fm-3m", "property": "optical response and colour of a metal", "method": {"name": "r²SCAN", "program": "dft", "known_error": "In our tests on 21 metals, its reflectance near 633 nm missed the measured one by 4 percentage points in the median, but by 19 to 28 in copper, TiN and AuAl₂, and in an earlier test by 38 in VN."}, "notes": ["The spectrum is that of independent particles, without local fields or spin–orbit coupling. The free electrons' damping isn't calculated, but taken as 0.1 eV. The transitions between bands are smeared by 0.1 eV, and their lifetimes, which would smooth peaks and dips, are left out.", "A reflectance is a flat surface's at normal incidence, and the colour is that of its mirror reflection in daylight. They and ε are means over polarisations. The film is free-standing and has that mean ε, and the sunlight is AM1.5G. The sphere is far smaller than the wavelength, and a value for a range is a mean over photon energy. The dip is the lowest clear local minimum from 390 to 750 nm, and its place is only rough.", "The lowest plasmon is taken as the first energy at which ε₁ rises through zero with an ε₂ under 2, or under 5 if that zero is sharp. The strongest peak of energy loss can lie far higher. Over 8 eV ε₁ often grazes zero, so the plasmon can be many eV wide, and another zero could have counted. Its energy hasn't been tested against measurement."], "caution": "The crystal's structure or ground state is in some doubt; see the notes after the results.", "structure": {"cell": {"a": 6.514}, "sites": [["Ta", "8c", 0.25, 0.25, 0.25], ["Nb", "4a", 0, 0, 0], ["Mo", "4b", 0.5, 0.5, 0.5]], "relaxed_in": "r²SCAN", "starting_structure": "a calculated one from the Alexandria database"}, "values": {"unscreened_plasma_energy_of_free_electrons_eV": 8.36, "lowest_plasmon_eV": 14.37, "interband_onset_eV": null, "reflectance_percent": {"450 nm": 51, "550 nm": 49, "633 nm": 53, "650 nm": 54}, "permittivity_at_633_nm": {"ε1": -2.3, "ε2": 16}, "dip_in_reflectance": {"wavelength_nm": 540, "reflectance_percent": 49}, "interband_ε2": {"0.5 eV": 35, "0.75 eV": 15, "1 eV": 10, "1.25 eV": 13, "1.5 eV": 20, "2 eV": 15, "3 eV": 19, "5 eV": 20}, "plasmonic_quality_−ε1/ε2_at_633_nm": 0.15, "colour_CIELAB": {"L*": 76, "a*": 2, "b*": 0, "C*": 2}, "sunlight_absorbed_by_an_opaque_piece_percent": 33, "daylight_through_a_10_nm_film_percent": 26, "absorption_of_a_small_sphere_in_water_um2_per_um3": {"400 to 700 nm": 14, "700 to 1350 nm": 4.6}, "mean_interband_ε2_from_800_to_2500_nm": 16}, "ground_state": {"method": "r²SCAN", "program": "dft", "energy_above_hull_meV_per_atom": 39, "magnetic_order": "none"}, "notes_on_the_results": {"notes": ["The mean ε₁ first rises through zero at 2.12 eV, but with an ε₂ of 16 that is too damped to count as a plasmon. The lowest zero that is sharp, or has little loss, is the plasmon at 14.37 eV.", "Up to 8 eV, the mean ε₂ of the transitions between bands has local peaks of 20 at 1.5 eV, 21 at 3.2 eV and 22 at 4.8 eV. It is already over 1 at 0.3 eV, the lowest energy that is looked at, so no onset is given. A clear window, in which it stays under 1 just above the plasmon, is looked for only where the plasmon lies under 5 eV.", "Between 0.5 and 5 eV, a small sphere of it in water absorbs with its most prominent peak at 4.00 eV, where its cross-section for each volume is 27 μm² per μm³ and ε is 1.2 + 14i. The sphere's plasmon needs ε₁ near −3.5 and a small ε₂.", "The remaining notes are on the crystal's structure and ground state.", "Another structure of this formula, one from Alexandria in space group P4/mmm, lies 14 meV per atom below the crystal."]}, "run_times": {"this_property": ["r²SCAN single point with independent-particle optics (4 atoms, 1,024 k-points, 70 bands, k·p interpolation between the k-points): 34 s on 4 vCPUs (Intel Xeon)."]}}